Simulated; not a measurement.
{"formula": "Na3InBr4", "space_group": "P2/c", "property": "orbital make-up of the electronic states", "method": {"name": "r²SCAN+rVV10, with Löwdin's projections of the states", "program": "our DFT code", "known_error": "In our tests on 61 crystals, our DFT code and VASP agreed within 0.05 eV on a centre and 1 point on a share nine times in ten, but another choice of orbitals often changes a share by 10 to 60% of itself, and typically moves a centre by 0.1 eV, or by 0.3 for an early metal's d and 0.7 for a metal's p."}, "notes": ["Our DFT code projects the states on free atoms' orbitals, made orthogonal by Löwdin's method, and our own script averages over energy, so counts and shares are approximate.", "A shell's centre is the mean energy of the middle 80% of its filled states, over all its element's atoms, and its marks are the means around their 10% and 90% points. Its count includes its share of the bonds, so a formally empty shell has one too.", "Energies are from the valence-band top, and states are counted down to −17 eV. A shell may have gaps between its marks, so its centre is a mean and needn't be a level. Weight in a distant band can pull a mark far out, and the centre too.", "The shares of the highest filled and the lowest empty state are means over any states that are degenerate with them. Those within 0.3 eV can differ, since a flatter band nearby can outweigh that state.", "The rest of the states lies in shells that aren't named, such as most elements' outer s, or in no orbital, as between the atoms. Most metals' empty p shells aren't projected on, so their neighbours' counts and shares take in part of that weight.", "These states are calculated without spin–orbit coupling, which would split Br 4p and In 5p.", "The remaining notes are on the crystal's structure and ground state.", "The gap of a halide in r²SCAN+rVV10 is typically 25 to 35% too narrow, by our tests."], "values": {"filled_shells": {"In 5s": {"electrons_per_atom": 1.9, "centre_eV": -2.31, "lower_mark_eV": -4.6, "upper_mark_eV": -0.1}, "In 5p": {"electrons_per_atom": 0.9, "centre_eV": null, "lower_mark_eV": null, "upper_mark_eV": -2.3}, "Br 4p": {"electrons_per_atom": 5.6, "centre_eV": -2.48, "lower_mark_eV": -3.5, "upper_mark_eV": -1.7}}, "shares_within_0.3_eV_of_the_valence_band_top_percent": {"Br 4p": 50, "In 5s": 47, "the rest": 3}, "shares_within_0.3_eV_of_the_conduction_band_bottom_percent": {"In 5p": 68, "Br 4p": 12, "the rest": 19}, "shares_of_the_highest_filled_state_percent": {"Br 4p": 52, "In 5s": 47, "the rest": 1}, "shares_of_the_lowest_empty_state_percent": {"In 5p": 76, "Br 4p": 12, "the rest": 13}}, "structure": {"cell": {"a": 7.515, "b": 8.663, "c": 7.391, "beta": 109.52}, "sites": [["Na", "2e", 0, 0.1163, 0.25], ["Na", "2e", 0, 0.6251, 0.25], ["Na", "2f", 0.5, 0.8778, 0.25], ["In", "2f", 0.5, 0.377, 0.25], ["Br", "4g", 0.22, 0.3557, 0.4994], ["Br", "4g", 0.248, 0.1154, 0.9898]], "relaxed_in": "r²SCAN+rVV10", "starting_structure": "a calculated one from the Alexandria database"}, "ground_state": {"method": "r²SCAN+rVV10", "program": "our DFT code", "energy_above_hull_meV_per_atom": 40, "magnetic_order": "none"}, "notes_on_the_results": {"notes": ["Part of In 5p lies far down, among the s bands, which pull its lower mark down to −14.6 eV, and can pull its centre too, which comes out at −4.60 eV, so neither is given as a value."]}, "run_times": {"this_property": ["Our DFT code, r²SCAN+rVV10 single point with density of states (16 atoms, 48 k-points, 448-point k-mesh for the density of states): 61 s on 16 vCPUs (Intel Xeon)."]}}